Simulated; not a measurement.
{"formula": "SnS2", "space_group": "P-3m1", "property": "relaxed structure and ground state", "method": {"name": "PBE", "program": "dft", "in_general": "The crystal is relaxed with density functional theory in a plane-wave PAW code, using PBE, a GGA functional, with spin. DFT starts from a learned potential's guess (PET-MAD or PET-OMat) where that lies near the starting structure, and from the starting structure too where the guess goes far. A few collinear magnetic orders are tried wherever a moment survives, and the relaxation keeps the starting symmetry unless such an order lowers it. All this is at 0 K, for perfectly ordered crystals, without zero-point energy, spin–orbit coupling, a Hubbard U or long-range dispersion forces."}, "caution": "Some of these results are doubtful; see the notes after them.", "values": {"volume_Å3_per_atom": 27.64, "density_g_per_cm3": 3.66, "formation_energy_eV_per_atom": -0.385, "band_gap_eV": 1.53, "least_direct_gap_eV": 1.8, "magnetic_order": "none"}, "structure": {"cell": {"a": 3.702, "c": 6.987}, "sites": [["Sn", "1a", 0, 0, 0], ["S", "2d", "1/3", "2/3", 0.2116]], "relaxed_in": "PBE", "starting_structure": "a measured one from the Crystallography Open Database", "before_relaxation": {"space_group": "P-3m1", "cell": {"a": 3.646, "c": 5.893}, "sites": [["Sn", "1a", 0, 0, 0], ["S", "2d", "1/3", "2/3", 0.2473]]}}, "measured": ["Measured at 294 K: a = 3.646 Å and c = 5.893 Å (Dalton transactions, 2016; COD 7038079). The relaxed volume is 22.2% larger. In the measured cell, the relaxed fractional coordinates put every atom within 0.21 Å of its measured place."], "notes_on_the_results": {"notes": ["Relaxed SnS₂: space group P-3m1, 3 atoms in the primitive cell, 27.64 Å³ per atom, 3.66 g/cm³", "Neighbours: Sn has 6 S at 2.60 Å [SnS₆ octahedron]. S has 3 Sn at 2.60 Å. The shortest Sn–Sn distance is 3.70 Å.", "The strongest bonds, judged by their lengths, form layers, and the shortest contact between those is S–S at 4.56 Å.", "Formation energy: −0.385 eV per atom, from grey Sn (space group Fd-3m) and orthorhombic S₈ (space group Fddd).", "Magnetism: no moments survive from a start with parallel spins.", "Band gap (PBE): 1.53 eV, indirect, from a point near k = (0.15, 0, 0.11) to L. The least direct gap is 1.80 eV, at a point near k = (0, 0.49, 0.35). Here k is in the reciprocal axes of the conventional cell."], "on_the_method": {"caveats": ["Its layers, chains or molecules are all but unbound in this functional, so its volume probably depends on where the relaxation stopped."]}}, "run_times": {"this_calculation": ["The learned potential PET-MAD, first guess at the structure, which DFT may not use (3 atoms): 9 s on 4 vCPUs (Intel Xeon).", "PBE single point (3 atoms, 144 k-points, spin-polarised): 3 s on 4 vCPUs (Intel Xeon).", "PBE relaxation, 3 runs (3 atoms): from 3 s (144 k-points, 2 steps) to 18 s (576 k-points, 9 steps) on 4 vCPUs (Intel Xeon), summing to 31 s.", "PBE single point with band energies, 3 runs (3 atoms, 144 k-points): from 1 s (bands at 38 k-points) to 3 s (bands at 111 k-points) on 4 vCPUs, summing to 6 s.", "Together these used 3.3 vCPU-minutes."]}}